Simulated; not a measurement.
{"formula": "Dy2OS2", "space_group": "P2_1/c", "property": "lattice thermal conductivity", "of": {"temperature_K": 600}, "method": {"name": "the phonons' Boltzmann equation with three-phonon, four-phonon and isotope scattering, and wave-like tunnelling between branches, on forces from r²SCAN", "program": "Our DFT code, phono3py 4.13 and FourPhonon 1.3, with our own scripts for the force constants", "known_error": "In our test of r²SCAN near 300 K on 44 crystals that are bonded in three dimensions, it lay typically 13% above single crystals' measured values and 50% above polycrystals', and one in ten was off by a factor of 2."}, "notes": ["The conductivity is a mean over directions, for the perfect lattice as it is at 0 K, whether or not that survives to this temperature.", "The force constants were fitted to the forces in 70 randomly displaced supercells, with Born charges found by perturbation theory in our DFT code with r²SCAN.", "The strongest bonds set the cubic forces' share, which says little of a loosely held atom.", "The carriers' medians are weighted by the heat that each mode carries, and that of the free path needn't be the product of the other two. These medians follow whichever modes still carry the heat, so more scattering can raise them.", "Branches are counted from the lowest at each wavevector.", "The phonons' mesh has 343 wavevectors, and a listed mode's share of the heat is that of all its equivalent wavevectors together. The modes nearest Γ also stand for the longer waves that the mesh misses, so their shares, and those of the lowest frequencies, depend on the mesh.", "Tunnelling between branches is in the conductivity, and is left out of the shares of the heat and of the medians.", "The 4f levels of Dy, which scatter phonons and hold heat in a real crystal, are left out.", "An element's sites are numbered in the order in which the structure lists them.", "Wavevectors q are in the reciprocal axes of the conventional cell.", "Our tests of these vibrations against measurement had no crystal with a partly filled 4f shell in the core.", "The remaining notes are on the crystal's structure and ground state.", "Dy is calculated as trivalent, with its 4f electrons held in the core, so their moment and levels are left out. Its PAW file is pslibrary's, regenerated with an added f projector that was set by agreement with VASP.", "The gap in r²SCAN is usually too narrow, but the 4f levels that are left out, above all Pr's and Tb's, can really lie inside a wide gap, and make the real one narrower still."], "structure": {"cell": {"a": 8.256, "b": 6.879, "c": 6.849, "beta": 99.44}, "sites": [["Dy", "4e", 0.0763, 0.1434, 0.3218], ["Dy", "4e", 0.3613, 0.5539, 0.2497], ["O", "4e", 0.1166, 0.0871, 0.6498], ["S", "4e", 0.1801, 0.6344, 0.5754], ["S", "4e", 0.4236, 0.2229, 0.4697]], "relaxed_in": "r²SCAN", "starting_structure": "a measured one from the Crystallography Open Database"}, "values": {"conductivity_W_per_m_K": 2.0, "conductivity_by_axis_W_per_m_K": {"a": 1.8, "b": 2.2, "c": 1.9}, "principal_conductivities_W_per_m_K": [1.7, 2.0, 2.2], "isotopically_pure_conductivity_W_per_m_K": 2.0, "conductivity_in_100_nm_grains_W_per_m_K": 1.6, "conductivity_by_axis_within_one_100_nm_grain_W_per_m_K": {"a": 1.4, "b": 1.8, "c": 1.6}, "frequency_below_which_heat_is_carried_in_100_nm_grains_cm-1": {"50%": 53, "90%": 157}, "percent_of_heat_by_the_lowest_three_branches_in_100_nm_grains": 63, "lattice_thermal_diffusivity_mm2_per_s": 0.94, "isochoric_heat_capacity_MJ_per_m3_K": 2.09, "heat_carriers": {"median_free_path_nm": 20, "median_speed_km_per_s": 2.3, "median_lifetime_ps": 7.8, "percent_of_heat_capacity_that_carries_half_the_heat": 0.69}, "frequency_below_which_heat_is_carried_cm-1": {"50%": 44, "90%": 135}, "percent_of_heat_by_frequency_cm-1": {"0 to 25": 17, "25 to 50": 40, "50 to 75": 18, "75 to 100": 7, "100 to 125": 6, "125 to 150": 4, "150 to 175": 2, "175 to 200": 1, "200 to 225": 1, "over 225": 5}, "percent_of_heat_by_branch": {"1": 24, "2": 24, "3": 23, "4": 2, "5": 2, "6": 1, "7 to 60": 23}, "modes_that_carry_the_most_heat": [{"branch": 3, "at": "q = (0, 1/7, 0)", "equivalent_wavevectors": 2, "frequency_cm-1": 33, "speed_km_per_s": 4.7, "lifetime_ps": 27, "percent_of_heat": 4.4}, {"branch": 3, "at": "q = (1/7, 0, 0)", "equivalent_wavevectors": 2, "frequency_cm-1": 27, "speed_km_per_s": 4.5, "lifetime_ps": 23, "percent_of_heat": 2.7}, {"branch": 3, "at": "q = (1/7, 1/7, 0)", "equivalent_wavevectors": 4, "frequency_cm-1": 44, "speed_km_per_s": 4.4, "lifetime_ps": 11, "percent_of_heat": 2.6}, {"branch": 3, "at": "q = (0, 1/7, 1/7)", "equivalent_wavevectors": 4, "frequency_cm-1": 48, "speed_km_per_s": 4.6, "lifetime_ps": 8.9, "percent_of_heat": 2.4}, {"branch": 3, "at": "q = (0, 0, 1/7)", "equivalent_wavevectors": 2, "frequency_cm-1": 33, "speed_km_per_s": 4.5, "lifetime_ps": 14, "percent_of_heat": 2.1}, {"branch": 1, "at": "q = (1/7, 0, 0)", "equivalent_wavevectors": 2, "frequency_cm-1": 14, "speed_km_per_s": 2.5, "lifetime_ps": 54, "percent_of_heat": 1.9}, {"branch": 2, "at": "q = (1/7, 1/7, 0)", "equivalent_wavevectors": 4, "frequency_cm-1": 24, "speed_km_per_s": 2.6, "lifetime_ps": 23, "percent_of_heat": 1.8}, {"branch": 1, "at": "q = (1/7, 1/7, 0)", "equivalent_wavevectors": 4, "frequency_cm-1": 22, "speed_km_per_s": 2.5, "lifetime_ps": 24, "percent_of_heat": 1.7}], "heat_capacity_weighted_anharmonic_linewidth_percent_of_frequency": 3.4, "cubic_forces_at_classical_thermal_displacements_percent_of_harmonic": 22, "four_phonon_percent_of_heat_carrying_phonons_scattering": 8, "tunnelling_percent_of_conductivity": 16}, "ground_state": {"method": "r²SCAN", "program": "our DFT code", "energy_above_hull_meV_per_atom": 9, "magnetic_order_without_4f_moments": "none"}, "notes_on_the_results": {"notes": ["The direction of the lowest principal value lies 26° from the normal to b and c.", "The conductivity would be 8% higher without four-phonon scattering, and unchanged in the relaxation-time approximation.", "Our own correction for the longest sound waves, which phono3py's mesh samples poorly, gives 13% of the conductivity.", "The grains' walls are taken to scatter every phonon. The conductivity in grains includes 0.31 W/(m K) of tunnelling, which was calculated again with the walls' scattering added to the modes' widths. The values by axis within one grain include tunnelling.", "Tunnelling isn't calculated again for the mean values without four-phonon scattering and with one isotope of each element, but is held at 0.31 W/(m K).", "By the fitted force constants, the lowest optical mode at Γ is 66 cm⁻¹, with 86% of its kinetic energy on Dy (81% on Dy1) and 13% on S (12% on S1); and the lowest mode of the waves that double the cell, at q = (1/2, 0, 0), is 48 cm⁻¹, moving the atoms mostly along c, with 84% of its kinetic energy on Dy (69% on Dy2 and 15% on Dy1) and 15% on S (12% on S2). A mode can be low because its atoms are heavy, so these shares needn't show which atom is held most loosely.", "A separate calculation of its harmonic spectrum, by frozen waves, found no imaginary mode at its own wavevectors."]}, "run_times": {"this_property": ["Drawing of randomly displaced supercells: 2 s on 4 vCPUs (AMD EPYC).", "Our DFT code, r²SCAN single point, 74 runs: from 9 s (60 atoms, 4 k-points) to 42 s (100 atoms, 2×2×2 k-mesh) on 16 vCPUs (AMD EPYC), summing to 19 min.", "Our DFT code, r²SCAN DFPT permittivity and Born charges with their ground state (20 atoms, 30 k-points, 288-point k-mesh for the field's response in a reduced basis): 7.2 min on 16 vCPUs (AMD EPYC).", "phono3py and FourPhonon, phonon Boltzmann transport with three-phonon scattering and randomly sampled four-phonon processes, after a fit of force constants to given forces (20 atoms, 343 three-phonon q-points): 6.1 min on 16 vCPUs (AMD EPYC).", "Together these used 8.7 vCPU-hours."]}}